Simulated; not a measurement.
{"material": "monolayer WSe₂ on Cu₃Au(111)", "family": "contacts to monolayer semiconductors", "design": {"channel": "WSe2", "contact": "Cu3Au", "face": null}, "system": "monolayer WSe₂ on Cu₃Au(111)", "channel": "WSe₂", "contact": "Cu₃Au", "contact_structure": "L1₂", "contact_face": "(111)", "method": "One unstrained sheet on a slab of the contact, relaxed in r²SCAN+rVV10 by our DFT code, with 0.1 eV of Gaussian smearing, from a structure that the learned potential PET-MAD had chosen and relaxed. The free sheet's HSE06 band edges, with spin–orbit shifts from r²SCAN in VASP, are placed by the electrostatic potential at the sheet's innermost atoms. The values are the cells' weighted mean.", "check_against_measurements": {"summary": "Against published spectra of 18 monolayers on clean conductors (such as those of Bruix et al.), hole barriers were 0.20 eV off (root mean square, and 0.64 at worst), and the change from one channel to another 0.13 eV off, while three monolayer transistors' electron barriers (Xing et al. and Liu et al.) were 0.16 to 0.63 eV under the calculated ones. The change from one contact to another is much less sure: in those spectra it was 0.23 eV off, no better than predicting no change (0.20), and in devices, mostly of thicker flakes that were calculated as one sheet, it was 0.34 eV off against 0.42, a gain that rests on one laboratory's series, with only 5 of 14 large calculated changes measured at half their size or more. One more measured contact gave no result, as its relaxation didn't settle. A later comparison, with one spectrum each of MoSSe, WSSe, PtTe₂, phosphorene, arsenene and PbI₂ (such as that of Sakano et al.), was worse: their hole barriers were 0.38 eV off (0.73 for phosphorene), and a change of channel 0.41 eV, against 0.73 for predicting none. Beyond those, only the dichalcogenides of Mo and W, PtSe₂, InSe and GaSe were compared. The other properties, the metallic compounds and most of the other contacts weren't.", "properties": {"electron barrier": {"bar": "missed, with an error of 0.23 eV in a change of contact in spectra, against 0.20 for predicting no change, though it met the bar in devices and, over all the spectra, for a change of channel", "least_change_taken_as_resolved": "0.45 eV"}, "hole barrier": {"bar": "missed, with an error of 0.23 eV in a change of contact in spectra, against 0.20 for predicting no change, though it met the bar in devices and, over all the spectra, for a change of channel", "least_change_taken_as_resolved": "0.45 eV"}}, "failed": {"a barrier's change between two contacts, against spectra": "an error in a change of 0.23 eV, against a bar of 0.40 and 0.20 for predicting no change, though it beat that against devices"}}, "limits": "This is an ideal, clean and static contact to an undoped sheet, unlike a metal that is evaporated straight onto one. The free sheet's edges are moved rigidly, which leaves out the contact's screening of the gap and the mixing of their states. Barriers read from transistors can be far lower. Only pure Fe, Co and Ni have spin, and no charge density wave is looked for, though a contact's free top layer can relax into one. The sheet can shift one thin slab's work function by up to about 0.3 eV.", "definitions": "The electron barrier is the sheet's conduction edge less the Fermi level, and the hole barrier the Fermi level less its valence edge. The spacing is between the two facing planes of atoms. The work of separation parts the two without letting either relax.", "free_sheet": {"structure": "2H", "lattice_A": [3.299, 3.299], "ionisation_energy_eV": 5.229, "electron_affinity_eV": 3.48}, "values": {"electron_barrier_eV": 0.729, "hole_barrier_eV": 1.02, "work_function_of_slab_underside_eV": 5.206, "vacuum_level_change_on_adding_sheet_eV": -0.98, "rigid_work_of_separation_J_per_m2": 0.592, "spacing_between_outer_planes_A": 2.845}, "cells": [{"contact_thickness": "5 planes", "contact_strains": [-0.0414, -0.0414], "area_A2": 65.97, "weight": 0.5, "values": {"electron_barrier_eV": 0.746, "hole_barrier_eV": 1.003, "work_function_of_slab_underside_eV": 5.218, "vacuum_level_change_on_adding_sheet_eV": -0.973, "rigid_work_of_separation_J_per_m2": 0.592, "spacing_between_outer_planes_A": 2.866}, "largest_force_eV_per_A": 0.021, "structure_from_learned_potential": {"cell_A": [[-1.649, 8.57, 0.0], [-6.598, -5.714, 0.0], [0.0, 0.0, 29.222]], "symbols": ["W", "Se", "Se", "W", "Se", "Se", "W", "Se", "Se", "W", "Se", "Se", "W", "Se", "Se", "W", "Se", "Se", "W", "Se", "Se", "Au", "Au", "Au", "Cu", "Cu", "Cu", "Cu", "Cu", "Cu", "Cu", "Cu", "Cu", "Au", "Au", "Au", "Cu", "Cu", "Cu", "Cu", "Cu", "Cu", "Cu", "Cu", "Cu", "Au", "Au", "Au", "Cu", "Cu", "Cu", "Cu", "Cu", "Cu", "Cu", "Cu", "Cu", "Au", "Au", "Au", "Cu", "Cu", "Cu", "Cu", "Cu", "Cu", "Cu", "Cu", "Cu", "Au", "Au", "Au", "Cu", "Cu", "Cu", "Cu", "Cu", "Cu", "Cu", "Cu", "Cu"], "positions_A": [[-13.06, 0.082, 20.543], [-13.06, 1.986, 22.222], [-13.058, 1.987, 18.912], [-14.71, 2.941, 20.542], [-14.709, 4.85, 22.203], [-14.705, 4.836, 18.873], [-11.408, 2.939, 20.546], [-11.409, 4.849, 22.206], [-11.412, 4.833, 18.882], [-13.059, 5.799, 20.526], [-13.054, 7.699, 22.206], [-13.062, 7.712, 18.878], [-8.11, 2.94, 20.523], [-8.114, 4.838, 22.205], [-8.1, 4.85, 18.871], [-9.759, 5.795, 20.525], [-9.762, 7.696, 22.206], [-9.748, 7.698, 18.876], [-11.407, 8.652, 20.527], [-11.401, 10.554, 22.206], [-11.419, 10.558, 18.878], [0.001, 0.002, 16.068], [-3.297, 3.81, 16.078], [-4.945, -0.952, 16.087], [-5.78, 3.359, 16.026], [-7.431, -1.394, 16.078], [-2.464, -0.48, 16.073], [-6.594, 0.962, 16.076], [-1.672, 1.885, 16.025], [-3.319, -2.884, 16.076], [-4.088, 1.421, 16.045], [-5.784, -3.335, 16.107], [-2.442, 6.183, 16.02], [-5.498, 1.904, 13.83], [-0.55, 2.857, 13.83], [-2.199, -1.904, 13.83], [-3.024, 2.381, 13.85], [-4.673, -2.381, 13.85], [-7.972, 1.428, 13.85], [-3.849, 0.0, 13.85], [-7.147, 3.809, 13.85], [-2.199, 4.761, 13.85], [-1.374, 0.476, 13.85], [-4.673, 4.285, 13.85], [-6.323, -0.476, 13.85], [-2.749, 0.952, 11.612], [-4.398, -3.809, 11.612], [-1.1, 5.714, 11.612], [-0.275, 1.428, 11.617], [-3.574, 5.238, 11.617], [-5.223, 0.476, 11.617], [-2.749, 7.618, 11.617], [-4.398, 2.857, 11.617], [-6.048, -1.904, 11.617], [-6.872, 2.381, 11.617], [-1.924, 3.333, 11.617], [-3.574, -1.428, 11.617], [-1.649, 8.57, 9.418], [-3.299, 3.809, 9.418], [-4.948, -0.952, 9.418], [-5.773, 3.333, 9.359], [-0.825, 4.285, 9.359], [-2.474, -0.476, 9.359], [-6.598, 0.952, 9.359], [-1.649, 1.904, 9.359], [-3.299, -2.857, 9.359], [-4.124, 1.428, 9.359], [-5.773, -3.333, 9.359], [-2.474, 6.19, 9.359], [-5.498, 1.904, 7.0], [-0.55, 2.857, 7.0], [-2.199, -1.904, 7.0], [-3.024, 2.381, 7.193], [-4.673, -2.381, 7.193], [-1.374, 7.142, 7.193], [-3.849, 0.0, 7.193], [-5.498, -4.761, 7.193], [-2.199, 4.761, 7.193], [-1.374, 0.476, 7.193], [-4.673, 4.285, 7.193], [-6.323, -0.476, 7.193]]}, "structure_after_dft": {"cell_A": [[-1.649, 8.57, 0.0], [-6.598, -5.714, 0.0], [0.0, 0.0, 29.222]], "symbols": ["W", "Se", "Se", "W", "Se", "Se", "W", "Se", "Se", "W", "Se", "Se", "W", "Se", "Se", "W", "Se", "Se", "W", "Se", "Se", "Au", "Au", "Au", "Cu", "Cu", "Cu", "Cu", "Cu", "Cu", "Cu", "Cu", "Cu", "Au", "Au", "Au", "Cu", "Cu", "Cu", "Cu", "Cu", "Cu", "Cu", "Cu", "Cu", "Au", "Au", "Au", "Cu", "Cu", "Cu", "Cu", "Cu", "Cu", "Cu", "Cu", "Cu", "Au", "Au", "Au", "Cu", "Cu", "Cu", "Cu", "Cu", "Cu", "Cu", "Cu", "Cu", "Au", "Au", "Au", "Cu", "Cu", "Cu", "Cu", "Cu", "Cu", "Cu", "Cu", "Cu"], "positions_A": [[-13.052, 0.088, 20.584], [-13.054, 1.993, 22.253], [-13.054, 1.991, 18.936], [-14.702, 2.944, 20.581], [-14.704, 4.856, 22.232], [-14.696, 4.84, 18.891], [-11.404, 2.944, 20.585], [-11.404, 4.854, 22.24], [-11.407, 4.84, 18.902], [-13.051, 5.804, 20.568], [-13.047, 7.704, 22.24], [-13.056, 7.717, 18.9], [-8.104, 2.945, 20.556], [-8.109, 4.842, 22.234], [-8.094, 4.86, 18.892], [-9.754, 5.8, 20.568], [-9.756, 7.702, 22.239], [-9.743, 7.702, 18.899], [-11.401, 8.655, 20.568], [-11.394, 10.561, 22.234], [-11.416, 10.562, 18.897], [-0.004, -0.002, 16.057], [-3.301, 3.808, 16.07], [-4.948, -0.954, 16.11], [-5.785, 3.358, 15.996], [-7.432, -1.397, 16.043], [-2.471, -0.476, 16.027], [-6.601, 0.956, 16.029], [-1.674, 1.884, 15.993], [-3.322, -2.881, 16.041], [-4.096, 1.419, 16.015], [-5.783, -3.338, 16.069], [-2.447, 6.181, 15.989], [-5.498, 1.904, 13.807], [-0.55, 2.857, 13.807], [-2.199, -1.904, 13.807], [-3.024, 2.381, 13.826], [-4.673, -2.381, 13.826], [-7.972, 1.428, 13.826], [-3.849, 0.0, 13.826], [-7.147, 3.809, 13.826], [-2.199, 4.761, 13.826], [-1.374, 0.476, 13.826], [-4.673, 4.285, 13.826], [-6.323, -0.476, 13.826], [-2.749, 0.952, 11.598], [-4.398, -3.809, 11.598], [-1.1, 5.714, 11.598], [-0.275, 1.428, 11.605], [-3.574, 5.238, 11.605], [-5.223, 0.476, 11.605], [-2.749, 7.618, 11.605], [-4.398, 2.857, 11.605], [-6.048, -1.904, 11.605], [-6.872, 2.381, 11.605], [-1.924, 3.333, 11.605], [-3.574, -1.428, 11.605], [-1.649, 8.57, 9.416], [-3.299, 3.809, 9.416], [-4.948, -0.952, 9.416], [-5.773, 3.333, 9.366], [-0.825, 4.285, 9.366], [-2.474, -0.476, 9.366], [-6.598, 0.952, 9.366], [-1.649, 1.904, 9.366], [-3.299, -2.857, 9.366], [-4.124, 1.428, 9.366], [-5.773, -3.333, 9.366], [-2.474, 6.19, 9.366], [-5.498, 1.904, 7.056], [-0.55, 2.857, 7.056], [-2.199, -1.904, 7.056], [-3.024, 2.381, 7.189], [-4.673, -2.381, 7.189], [-1.374, 7.142, 7.189], [-3.849, 0.0, 7.189], [-5.498, -4.761, 7.189], [-2.199, 4.761, 7.189], [-1.374, 0.476, 7.189], [-4.673, 4.285, 7.189], [-6.323, -0.476, 7.189]]}}, {"contact_thickness": "6 planes", "contact_strains": [-0.0414, -0.0414], "area_A2": 65.97, "weight": 0.5, "values": {"electron_barrier_eV": 0.711, "hole_barrier_eV": 1.038, "work_function_of_slab_underside_eV": 5.195, "vacuum_level_change_on_adding_sheet_eV": -0.986, "rigid_work_of_separation_J_per_m2": 0.593, "spacing_between_outer_planes_A": 2.824}, "largest_force_eV_per_A": 0.031, "structure_from_learned_potential": {"cell_A": [[-1.649, 8.57, 0.0], [-6.598, -5.714, 0.0], [0.0, 0.0, 31.454]], "symbols": ["W", "Se", "Se", "W", "Se", "Se", "W", "Se", "Se", "W", "Se", "Se", "W", "Se", "Se", "W", "Se", "Se", "W", "Se", "Se", "Au", "Au", "Au", "Cu", "Cu", "Cu", "Cu", "Cu", "Cu", "Cu", "Cu", "Cu", "Au", "Au", "Au", "Cu", "Cu", "Cu", "Cu", "Cu", "Cu", "Cu", "Cu", "Cu", "Au", "Au", "Au", "Cu", "Cu", "Cu", "Cu", "Cu", "Cu", "Cu", "Cu", "Cu", "Au", "Au", "Au", "Cu", "Cu", "Cu", "Cu", "Cu", "Cu", "Cu", "Cu", "Cu", "Au", "Au", "Au", "Cu", "Cu", "Cu", "Cu", "Cu", "Cu", "Cu", "Cu", "Cu", "Au", "Au", "Au", "Cu", "Cu", "Cu", "Cu", "Cu", "Cu", "Cu", "Cu", "Cu"], "positions_A": [[-13.059, 0.082, 22.775], [-13.059, 1.987, 24.454], [-13.057, 1.987, 21.144], [-14.709, 2.941, 22.774], [-14.708, 4.85, 24.436], [-14.704, 4.836, 21.106], [-11.407, 2.939, 22.778], [-11.408, 4.849, 24.438], [-11.411, 4.834, 21.114], [-13.058, 5.799, 22.758], [-13.053, 7.699, 24.438], [-13.06, 7.712, 21.11], [-8.109, 2.94, 22.756], [-8.113, 4.838, 24.437], [-8.099, 4.85, 21.104], [-9.758, 5.795, 22.758], [-9.761, 7.696, 24.438], [-9.747, 7.698, 21.109], [-11.406, 8.652, 22.759], [-11.4, 10.554, 24.438], [-11.418, 10.558, 21.11], [0.001, 0.002, 18.302], [-3.297, 3.81, 18.313], [-4.945, -0.952, 18.321], [-5.78, 3.359, 18.256], [-7.431, -1.394, 18.309], [-2.464, -0.48, 18.304], [-6.594, 0.963, 18.307], [-1.671, 1.885, 18.256], [-3.319, -2.883, 18.306], [-4.089, 1.421, 18.276], [-5.784, -3.335, 18.339], [-2.443, 6.183, 18.251], [-5.498, 1.904, 16.056], [-0.55, 2.857, 16.056], [-2.199, -1.904, 16.056], [-3.024, 2.381, 16.085], [-4.673, -2.381, 16.085], [-7.972, 1.428, 16.085], [-3.849, 0.0, 16.085], [-7.147, 3.809, 16.085], [-2.199, 4.761, 16.085], [-1.374, 0.476, 16.085], [-4.673, 4.285, 16.085], [-6.323, -0.476, 16.085], [-2.749, 0.952, 13.855], [-4.398, -3.809, 13.855], [-1.1, 5.714, 13.855], [-0.275, 1.428, 13.843], [-3.574, 5.238, 13.843], [-5.223, 0.476, 13.843], [-2.749, 7.618, 13.843], [-4.398, 2.857, 13.843], [-6.048, -1.904, 13.843], [-6.872, 2.381, 13.843], [-1.924, 3.333, 13.843], [-3.574, -1.428, 13.843], [-1.649, 8.57, 11.61], [-3.299, 3.809, 11.61], [-4.948, -0.952, 11.61], [-5.773, 3.333, 11.625], [-0.825, 4.285, 11.625], [-2.474, -0.476, 11.625], [-6.598, 0.952, 11.625], [-1.649, 1.904, 11.625], [-3.299, -2.857, 11.625], [-4.124, 1.428, 11.625], [-5.773, -3.333, 11.625], [-2.474, 6.19, 11.625], [-5.498, 1.904, 9.427], [-0.55, 2.857, 9.427], [-2.199, -1.904, 9.427], [-3.024, 2.381, 9.359], [-4.673, -2.381, 9.359], [-1.374, 7.142, 9.359], [-3.849, 0.0, 9.359], [-5.498, -4.761, 9.359], [-2.199, 4.761, 9.359], [-1.374, 0.476, 9.359], [-4.673, 4.285, 9.359], [-6.323, -0.476, 9.359], [-2.749, 0.952, 7.0], [-6.048, 4.761, 7.0], [-1.1, 5.714, 7.0], [-0.275, 1.428, 7.198], [-3.574, 5.238, 7.198], [-5.223, 0.476, 7.198], [-2.749, 7.618, 7.198], [-4.398, 2.857, 7.198], [-6.048, -1.904, 7.198], [-6.872, 2.381, 7.198], [-1.924, 3.333, 7.198], [-3.574, -1.428, 7.198]]}, "structure_after_dft": {"cell_A": [[-1.649, 8.57, 0.0], [-6.598, -5.714, 0.0], [0.0, 0.0, 31.454]], "symbols": ["W", "Se", "Se", "W", "Se", "Se", "W", "Se", "Se", "W", "Se", "Se", "W", "Se", "Se", "W", "Se", "Se", "W", "Se", "Se", "Au", "Au", "Au", "Cu", "Cu", "Cu", "Cu", "Cu", "Cu", "Cu", "Cu", "Cu", "Au", "Au", "Au", "Cu", "Cu", "Cu", "Cu", "Cu", "Cu", "Cu", "Cu", "Cu", "Au", "Au", "Au", "Cu", "Cu", "Cu", "Cu", "Cu", "Cu", "Cu", "Cu", "Cu", "Au", "Au", "Au", "Cu", "Cu", "Cu", "Cu", "Cu", "Cu", "Cu", "Cu", "Cu", "Au", "Au", "Au", "Cu", "Cu", "Cu", "Cu", "Cu", "Cu", "Cu", "Cu", "Cu", "Au", "Au", "Au", "Cu", "Cu", "Cu", "Cu", "Cu", "Cu", "Cu", "Cu", "Cu"], "positions_A": [[-13.05, 0.089, 22.78], [-13.052, 1.994, 24.449], [-13.052, 1.993, 21.134], [-14.701, 2.946, 22.777], [-14.702, 4.859, 24.427], [-14.692, 4.84, 21.086], [-11.401, 2.946, 22.781], [-11.402, 4.856, 24.435], [-11.405, 4.842, 21.097], [-13.048, 5.806, 22.763], [-13.044, 7.705, 24.436], [-13.054, 7.72, 21.095], [-8.101, 2.946, 22.75], [-8.107, 4.843, 24.429], [-8.091, 4.863, 21.086], [-9.752, 5.802, 22.764], [-9.754, 7.703, 24.435], [-9.74, 7.702, 21.093], [-11.399, 8.656, 22.764], [-11.391, 10.562, 24.429], [-11.416, 10.563, 21.092], [-0.004, -0.002, 18.292], [-3.301, 3.808, 18.307], [-4.948, -0.954, 18.352], [-5.786, 3.358, 18.229], [-7.432, -1.396, 18.284], [-2.47, -0.478, 18.262], [-6.6, 0.958, 18.265], [-1.674, 1.883, 18.227], [-3.323, -2.883, 18.282], [-4.095, 1.418, 18.252], [-5.786, -3.338, 18.31], [-2.446, 6.181, 18.221], [-5.498, 1.904, 16.042], [-0.55, 2.857, 16.042], [-2.199, -1.904, 16.042], [-3.024, 2.381, 16.07], [-4.673, -2.381, 16.07], [-7.972, 1.428, 16.07], [-3.849, 0.0, 16.07], [-7.147, 3.809, 16.07], [-2.199, 4.761, 16.07], [-1.374, 0.476, 16.07], [-4.673, 4.285, 16.07], [-6.323, -0.476, 16.07], [-2.749, 0.952, 13.851], [-4.398, -3.809, 13.851], [-1.1, 5.714, 13.851], [-0.275, 1.428, 13.84], [-3.574, 5.238, 13.84], [-5.223, 0.476, 13.84], [-2.749, 7.618, 13.84], [-4.398, 2.857, 13.84], [-6.048, -1.904, 13.84], [-6.872, 2.381, 13.84], [-1.924, 3.333, 13.84], [-3.574, -1.428, 13.84], [-1.649, 8.57, 11.615], [-3.299, 3.809, 11.615], [-4.948, -0.952, 11.615], [-5.773, 3.333, 11.631], [-0.825, 4.285, 11.631], [-2.474, -0.476, 11.631], [-6.598, 0.952, 11.631], [-1.649, 1.904, 11.631], [-3.299, -2.857, 11.631], [-4.124, 1.428, 11.631], [-5.773, -3.333, 11.631], [-2.474, 6.19, 11.631], [-5.498, 1.904, 9.439], [-0.55, 2.857, 9.439], [-2.199, -1.904, 9.439], [-3.024, 2.381, 9.385], [-4.673, -2.381, 9.385], [-1.374, 7.142, 9.385], [-3.849, 0.0, 9.385], [-5.498, -4.761, 9.385], [-2.199, 4.761, 9.385], [-1.374, 0.476, 9.385], [-4.673, 4.285, 9.385], [-6.323, -0.476, 9.385], [-2.749, 0.952, 7.083], [-6.048, 4.761, 7.083], [-1.1, 5.714, 7.083], [-0.275, 1.428, 7.215], [-3.574, 5.238, 7.215], [-5.223, 0.476, 7.215], [-2.749, 7.618, 7.215], [-4.398, 2.857, 7.215], [-6.048, -1.904, 7.215], [-6.872, 2.381, 7.215], [-1.924, 3.333, 7.215], [-3.574, -1.428, 7.215]]}}], "run_times": ["starting structure from the learned potential PET-MAD, 2 runs (81 to 93 atoms): 43 to 50 s each on 16 vCPUs (AMD EPYC).", "r²SCAN+rVV10 relaxation in our DFT code, 2 runs (81 to 93 atoms): 976 to 1,399 s each on 16 vCPUs (AMD EPYC, Intel Xeon).", "r²SCAN+rVV10 single point in our DFT code, 2 runs (81 to 93 atoms): 193 to 231 s each on 60 vCPUs (AMD EPYC).", "r²SCAN+rVV10 single points on the whole and its two parts in our DFT code, 2 runs (81 to 93 atoms): 572 to 932 s each on 16 vCPUs (AMD EPYC, Intel Xeon)."]}